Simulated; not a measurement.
{"formula": "TlAgTcBr6", "space_group": "P312", "property": "effective masses", "method": {"name": "r²SCAN+rVV10 without spin–orbit coupling or phonons, as the bare bands' conductivity masses, averaged over each edge's carriers at 300 K", "program": "The DFT code and BoltzTraP2 26.3.1"}, "notes": ["A carrier's mass is the harmonic mean over directions.", "The distance to the next band is the least at one k-point, among the states within 0.1 eV of the edge.", "The masses are averaged over magnetic domains.", "Spin–orbit coupling on its heavy atoms can change the masses markedly.", "The moments are held in their order, which a real crystal may have lost at 300 K. Another order, even of nearly the same energy, can halve or double a heavy mass.", "The remaining notes are on the crystal's structure and ground state.", "Without a U, the gap in r²SCAN+rVV10 of a compound with moments on an open d shell can be several times too narrow.", "r²SCAN+rVV10 can choose the wrong magnetic order, or give one to a crystal that really has none."], "caution": "Some of these results are doubtful; see the notes after them.", "structure": {"cell": {"a": 7.058, "c": 6.655}, "sites": [["Tl", "1a", 0, 0, 0], ["Ag", "1d", "1/3", "2/3", 0.5], ["Tc", "1f", "2/3", "1/3", 0.5], ["Br", "6l", 0.387, 0.0338, 0.7211]], "relaxed_in": "r²SCAN+rVV10", "starting_structure": "a calculated one from the Alexandria database"}, "values": {"electron_mass_mₑ": 4.6, "electron_masses_by_direction_mₑ": {"in the ab plane": 3.3, "along c": 25}, "electron_density_of_states_mass_mₑ": 5.8, "effective_density_of_conduction_states_at_300_K_per_cm3": 3.5e+20, "distance_to_the_next_conduction_band_of_its_spin_eV": 0.01, "hole_mass_mₑ": 1.4, "hole_masses_by_direction_mₑ": {"in the ab plane": 1.4, "along c": 1.3}, "hole_density_of_states_mass_mₑ": 1.9, "effective_density_of_valence_states_at_300_K_per_cm3": 6.4e+19, "distance_to_the_next_valence_band_of_its_spin_eV": 0.05}, "ground_state": {"method": "r²SCAN+rVV10", "program": "dft", "energy_above_hull_meV_per_atom": 64, "magnetic_order": "antiferromagnetic"}, "notes_on_the_results": {"notes": ["The gap of these bands, 0.98 eV, is well under HSE06's, 1.76, so their edges may be other states than the real ones, or have other shapes.", "The magnetic cell is twice as large as the crystal's primitive cell. That folds the bands, so the next band can be the same one, brought from another wavevector.", "The remaining notes are on the crystal's structure and ground state.", "In its magnetic order, a distortion strains the crystal by up to 0.9% and shifts atoms by up to 0.03 Å, which is averaged out in the structure that is given."], "on_the_method": {"known_error": "We have no test on magnets or on bands as narrow as its electrons', whose masses depend strongly on the functional, and whose real carriers often hop as small polarons."}}, "run_times": {"this_property": ["r²SCAN+rVV10 single point with band energies, 6 runs (18 atoms, 96 k-points, spin-polarised): from 18 s (bands at 1 k-point) to 2.9 min (bands at 320 k-points) on 16 vCPUs (Intel Xeon), summing to 11 min.", "BoltzTraP2, band interpolation and Boltzmann transport (18 atoms, 16 bands, 472 irreducible k-points): 4 s on 4 vCPUs (AMD EPYC).", "Together these used 2.9 vCPU-hours."]}}